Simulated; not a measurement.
{"formula": "YScPd2", "space_group": "P4/mmm", "property": "optical response and colour of a metal", "method": {"name": "r²SCAN", "program": "dft", "known_error": "In our tests on 21 metals, its reflectance near 633 nm missed the measured one by 4 percentage points in the median, but by 19 to 28 in copper, TiN and AuAl₂, and in an earlier test by 38 in VN."}, "notes": ["The spectrum is that of independent particles, without local fields or spin–orbit coupling. The free electrons' damping isn't calculated, but taken as 0.1 eV. The transitions between bands are smeared by 0.1 eV, and their lifetimes, which would smooth peaks and dips, are left out.", "A reflectance is a flat surface's at normal incidence, and the colour is that of its mirror reflection in daylight. They and ε are means over polarisations. The film is free-standing and has that mean ε, and the sunlight is AM1.5G. The sphere is far smaller than the wavelength, and a value for a range is a mean over photon energy.", "The lowest plasmon is taken as the first energy at which ε₁ rises through zero with an ε₂ under 2, or under 5 if that zero is sharp. The strongest peak of energy loss can lie far higher. Over 8 eV ε₁ often grazes zero, so the plasmon can be many eV wide, and another zero could have counted. Its energy hasn't been tested against measurement."], "structure": {"cell": {"a": 4.804, "c": 3.41}, "sites": [["Y", "1a", 0, 0, 0], ["Sc", "1c", 0.5, 0.5, 0], ["Pd", "2e", 0, 0.5, 0.5]], "relaxed_in": "r²SCAN", "starting_structure": "a calculated one from the Alexandria database"}, "values": {"unscreened_plasma_energy_of_free_electrons_eV": 6.34, "polarisation_of_plasmon_and_onset": "none, as they are those of the mean ε", "lowest_plasmon_eV": 11.11, "interband_onset_eV": null, "reflectance_percent": {"450 nm": 29, "550 nm": 42, "633 nm": 59, "650 nm": 61}, "permittivity_at_633_nm": {"ε1": -5.6, "ε2": 7.1}, "interband_ε2": {"0.5 eV": 11, "0.75 eV": 6.0, "1 eV": 10, "1.25 eV": 13, "1.5 eV": 11, "2 eV": 6.3, "3 eV": 4.5, "5 eV": 9.3}, "plasmonic_quality_−ε1/ε2_at_633_nm": 0.79, "colour_CIELAB": {"L*": 73, "a*": 6, "b*": 18, "C*": 19}, "sunlight_absorbed_by_an_opaque_piece_percent": 39, "daylight_through_a_10_nm_film_percent": 52, "width_of_hyperbolic_range_eV": 0.0, "absorption_of_a_small_sphere_in_water_um2_per_um3": {"400 to 700 nm": 32, "700 to 1350 nm": 7.3}, "mean_interband_ε2_from_800_to_2500_nm": 10}, "ground_state": {"method": "r²SCAN", "program": "dft", "energy_above_hull_meV_per_atom": 48, "magnetic_order": "none"}, "notes_on_the_results": {"notes": ["The free electrons' plasma energy is 6.34 eV (6.3 across c and 6.4 along c). The mean ε₁ first rises through zero at 2.66 eV, but with an ε₂ of 5.5 that is too damped to count as a plasmon. The lowest zero that is sharp, or has little loss, is the plasmon at 11.11 eV.", "Up to 8 eV, the mean ε₂ of the transitions between bands has local peaks of 13 at 1.2 eV and 12 at 4.5 eV. It is already over 1 at 0.3 eV, the lowest energy that is looked at, so no onset is given. A clear window, in which it stays under 1 just above the plasmon, is looked for only where the plasmon lies under 5 eV.", "Between 0.5 and 5 eV, a small sphere of it in water absorbs with its most prominent peak at 2.60 eV, where its cross-section for each volume is 37 μm² per μm³ and ε is −0.73 + 5.7i for the polarisation that absorbs most. By 5 eV that cross-section has risen further, to 53. The sphere's plasmon needs ε₁ near −3.5 and a small ε₂.", "From 4.99 eV to 5.64 eV, ε₁ is negative for one polarisation and positive for another, and that is the widest of several such stretches. But to count as hyperbolic it has to be larger in size than ε₂ in both, and no such range is 0.05 eV wide. Within that stretch it comes nearest at 5.16 eV, where ε is −1.6 + 9.1i across c and 1.4 + 7.7i along c."]}, "run_times": {"this_property": ["r²SCAN single point with independent-particle optics (4 atoms, 784 k-points, 392-point k-mesh for the optics, 75 bands, k·p interpolation between the k-points): 31 s on 4 vCPUs (AMD EPYC)."]}}